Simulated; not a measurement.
{"formula": "CsSCN", "space_group": "Pnma", "property": "the elastic constants, and the bulk, shear and Young's moduli", "method": {"name": "small strains, starting from the crystal as relaxed in MS2", "program": "VASP 6.6.1", "run_in": "MS2", "as_run": ["VASP strained the relaxed crystal, in MS2."], "in_general": "The cell is strained slightly along each independent direction, its atoms are relaxed, and the elastic constants are read from the stresses, in the ground state's own method and magnetic order. The moduli are Hill's means for a dense polycrystal at 0 K. They say how a perfect crystal gives at first, and nothing of when it yields or breaks. Our DFT code, VASP or ABINIT gives the forces and stresses, and our own scripts fit the constants to them. Outside our DFT code they also relax the atoms, and they correct VASP's stress for its cutoff."}, "notes": ["VASP strained the relaxed crystal, in MS2."], "caution": "Some of these results are doubtful; see the notes after them.", "values": {"bulk_modulus_in_GPa": 12, "shear_modulus_in_GPa": 4, "Young's_modulus_in_GPa": 11}, "structure": {"cell": {"a": 8.114, "b": 6.352, "c": 8.38}, "sites": [["Cs", "4c", 0.1768, 0.25, 0.107], ["C", "4c", 0.1752, 0.25, 0.5604], ["N", "4c", 0.2883, 0.25, 0.4725], ["S", "4c", 0.0209, 0.25, 0.6867]], "relaxed_in": "MS2", "starting_structure": "a calculated one from the Materials Project"}, "notes_on_the_results": {"notes": ["Elastic constants in GPa (atoms relaxed under strains of about 1%, x along a and y in the plane of a and b): C₁₁ = 18.6, C₁₂ = 6.1, C₁₃ = 12.9, C₂₂ = 19.8, C₂₃ = 4.6, C₃₃ = 25.6, C₄₄ = 1.5, C₅₅ = 8.0, C₆₆ = 2.6.", "A polycrystal, by Hill's mean: bulk modulus 12.1 GPa, shear modulus 4.2 GPa, Young's modulus 11.3 GPa, Poisson's ratio 0.34. The crystal is so anisotropic that the mean is only a rough guide, since Reuss's and Voigt's bounds put the shear modulus between 3.3 and 5.1 GPa."]}, "run_times": {"this_calculation": ["The learned potential PET-OMat, finite-difference Hessian to precondition DFT's relaxation, 7 runs (16 atoms): 8 to 11 s each on 4 vCPUs, summing to 71 s.", "VASP, MS2 relaxation in a fixed cell for the elastic constants, 7 runs (16 atoms, 54 k-points): from 5.9 min (3 steps) to 15 min (7 steps) on 16 vCPUs, summing to 68 min.", "Together these used 18 vCPU-hours."]}}